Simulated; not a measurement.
{"formula": "KLi6RhO6", "space_group": "R-3m", "property": "band gap", "method": {"name": "HSE06, without phonons or spin–orbit coupling", "program": "dft", "known_error": "In our one test on a magnet of a 4d or 5d metal HSE06's gap was about 2 eV wider than the measured one, and in 44 magnetic insulators of 3d metals it missed by 0.7 eV on average."}, "notes": ["The least direct gap is taken within one spin.", "HSE06's band edges were sought on its k-mesh, at points where the ground state's bands lie at or near their edges, and where its own levels pointed to a narrower gap. So a place that symmetry doesn't fix is usually taken from those bands, and is only rough.", "Coordinates of k are in the reciprocal axes of the conventional cell.", "The remaining notes are on the crystal's structure and ground state.", "Without a U, r²SCAN can turn an insulating oxide or halide with moments into a metal.", "r²SCAN can give a metal moments that are too large, or that the real one lacks, and can choose the wrong order."], "caution": "Some of these results are doubtful; see the notes after them.", "values": {"band_gap_eV": 1.31, "gap_type": "indirect", "valence_top_at": "near k = (0.2, 0.4, 0.4)", "conduction_bottom_at": "near k = (0.4, 0, 0.4)", "least_direct_gap_eV": 1.4, "least_direct_gap_at": "near k = (0.4, 0, 0.4)"}, "structure": {"cell": {"a": 8.127, "c": 7.09}, "sites": [["K", "3a", 0, 0, 0], ["Li", "18g", 0.3376, 0, 0.5], ["Rh", "3b", 0, 0, 0.5], ["O", "18h", 0.1173, 0.8827, 0.657]], "relaxed_in": "r²SCAN", "starting_structure": "a guess, made by putting other elements into another crystal's structure, and relaxing or resizing it with learned potentials"}, "ground_state": {"method": "r²SCAN", "program": "dft", "energy_above_hull_meV_per_atom": 0, "band_gap_eV": 0.0, "magnetic_order": "ferromagnetic"}, "notes_on_the_results": {"notes": ["Both edges belong to the minority spin.", "HSE06's state is the lower of two that were found with the d or f orbitals filled differently, by 19 meV per atom.", "HSE06 can hold up moments and open a false gap in a compound of a 4d or 5d metal that is really a metal, as many ruthenates and molybdates are.", "The structure was relaxed as a metal's, since r²SCAN leaves it no gap.", "The remaining notes are on the crystal's structure and ground state.", "The Rh ions lie on a symmetry axis and, by a rough count from the net moment, may have their d level partly filled. Uniform strains that split it led to no clearly lower state, but no run started from a Jahn–Teller distortion that alternates from ion to ion. So r²SCAN could have missed a gap that needs such a distortion, or an order of the orbitals or charges.", "The ground state's Fermi level lies about 0.3 eV above a gap of about 0.3 eV, with 1 electron between them for every 14 atoms, and about 0.4 eV below a gap of about 1.9 eV, with 2 holes between them for every 14 atoms.", "The ground state leaves out spin–orbit coupling, which is strong on Rh, and can change or remove the moments, and with them the order and any gap."]}, "run_times": {"this_property": ["HSE06 single point with band energies (14 atoms, 5×5×5 k-mesh, bands at 7 k-points, spin-polarised): 2.4 min on 16 vCPUs (Intel Xeon).", "PBEsol+U single point (14 atoms, 3×3×3 k-mesh, spin-polarised): 4 s on 4 vCPUs (Intel Xeon).", "PBEsol+U search for the lowest filling of the orbitals (14 atoms, 3×3×3 k-mesh, spin-polarised, light settings): 78 s on 4 vCPUs (Intel Xeon).", "PBEsol+U single point, 4 runs (14 atoms, 3×3×3 k-mesh, spin-polarised): 7 to 14 s each on 4 vCPUs (Intel Xeon), summing to 44 s.", "HSE06 single point with band energies (14 atoms, 5×5×5 k-mesh, bands at 7 k-points, spin-polarised): 75 s on 16 vCPUs (Intel Xeon).", "Together these used 67 vCPU-minutes."]}}